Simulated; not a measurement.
{"formula": "GdYRu2Si4", "space_group": "Pm", "property": "electric field gradients and quadrupole couplings", "method": {"name": "r²SCAN", "program": "dft", "known_error": "In our tests on 74 crystals, none a known magnet or with a U, 83 quadrupole couplings lay typically 10% from the measured ones, but small ones can be far off, and in four salts with nearly degenerate d orbitals Fe's Mössbauer splittings were mostly 1.6 to 3 times too large."}, "notes": ["The gradients are for atoms at rest. Vzz is the tensor's principal value of largest size. A coupling is the size of eQVzz/h, for the isotope's tabulated quadrupole moment Q (Stone, IAEA, INDC(NDS)-0833, 2021). A site's number counts its element's sites in the structure's order.", "Spin–orbit coupling is left out, which can move the gradients at and beside Gd. In our tests it moved some heavy elements' by next to nothing, and Bi's in Bi₂Se₃ by over half.", "The gradient at Gd is less sure than the known error says: in our tests on three metals, Gd's was 0.4 to 1.6 times the measured one.", "The gradients are those of the magnetic state, whose order, uneven filling of the orbitals or slight distortion can give a site a gradient or an asymmetry that the structure's symmetry forbids. Where it makes a site's atoms differ, the largest is given. An NQR line leaves out the hyperfine field of that order, which would split it.", "The remaining notes are on the crystal's structure and ground state.", "r²SCAN can choose the wrong magnetic order in a metal."], "caution": "Some of these results are doubtful; see the notes after them.", "structure": {"cell": {"a": 4.426, "b": 4.008, "c": 8.173, "beta": 101.72}, "sites": [["Gd", "1a", 0, 0, 0], ["Y", "1b", 0.1663, 0.5, 0.4023], ["Ru", "1a", 0.6996, 0, 0.5855], ["Ru", "1b", 0.465, 0.5, 0.8141], ["Si", "1a", 0.2472, 0, 0.6905], ["Si", "1a", 0.6165, 0, 0.2914], ["Si", "1b", 0.5485, 0.5, 0.1095], ["Si", "1b", 0.9176, 0.5, 0.7093]], "relaxed_in": "r²SCAN", "starting_structure": "a calculated one from the Open Quantum Materials Database"}, "values": {"sites": {"Gd": {"Vzz_1e21_V_per_m2": 2.68, "asymmetry": 0.16, "Vzz_axis": "along a", "isotope": "155Gd", "quadrupole_coupling_size_MHz": 82.2, "highest_NQR_line_MHz": 41.3}, "Y": {"Vzz_1e21_V_per_m2": 1.47, "asymmetry": 0.68}, "Ru1": {"Vzz_1e21_V_per_m2": -3.41, "asymmetry": 0.66, "isotope": "101Ru", "quadrupole_coupling_size_MHz": 37.9, "highest_NQR_line_MHz": 10.6}, "Ru2": {"Vzz_1e21_V_per_m2": -3.44, "asymmetry": 0.64, "isotope": "101Ru", "quadrupole_coupling_size_MHz": 38.2, "highest_NQR_line_MHz": 10.7}, "Si1": {"Vzz_1e21_V_per_m2": -2.55, "asymmetry": 0.53}, "Si2": {"Vzz_1e21_V_per_m2": -2.83, "asymmetry": 0.85}, "Si3": {"Vzz_1e21_V_per_m2": -2.59, "asymmetry": 0.92}, "Si4": {"Vzz_1e21_V_per_m2": -2.56, "asymmetry": 0.52}}}, "ground_state": {"method": "r²SCAN", "program": "dft", "energy_above_hull_meV_per_atom": 0, "magnetic_order": "ferromagnetic", "kind_of_order_is_decided_in_this_method": false}, "notes_on_the_results": {"notes": ["At Y, Ru1, Ru2, Si1, Si2, Si3 and Si4, a coarser mesh of k-points may change the gradient by up to a quarter, or by 0.04 × 10²¹ V/m² where it is small.", "Where the asymmetry is near 1, Vzz's sign and axis say little.", "The remaining notes are on the crystal's structure and ground state.", "The magnetic order is undecided, since the lowest states are too close to rank with confidence."]}, "run_times": {"this_property": ["r²SCAN single point with electric field gradients, 2 runs (8 atoms, spin-polarised): 5.5 min (2,660 k-points) and 8.5 min (1,344 k-points) on 16 vCPUs."]}}